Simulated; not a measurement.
{"formula": "K2HfTeO6", "space_group": "Fm-3m", "property": "elastic stiffness", "method": {"name": "r²SCAN, from the stresses under strains of about 1% with the atoms relaxed, at 0 K", "program": "dft", "known_error": "In our tests of r²SCAN on semiconductors and insulators without moments, the bulk modulus was typically 6% from the measured one (167 crystals), and the shear modulus 4%, mostly too high (57)."}, "notes": ["The constants are the independent ones, in Voigt's notation.", "The first three moduli are a polycrystal's, as Hill's means of Reuss's and Voigt's bounds, and they give the sound speeds and the Debye temperature. The hydrostatic bulk modulus is a single crystal's, in the limit of zero pressure. The minimum conductivity is Cahill's estimate of what vibrations alone would carry in the same solid fully disordered, at high temperature, and isn't the crystal's.", "An elastically stable crystal can still have unstable vibrations.", "The values leave out spin–orbit coupling.", "The remaining notes are on the crystal's structure and ground state.", "The gap in r²SCAN is typically 20 to 30% too narrow, by our tests."], "structure": {"cell": {"a": 8.008}, "sites": [["K", "8c", 0.25, 0.25, 0.25], ["Hf", "4a", 0, 0, 0], ["Te", "4b", 0.5, 0.5, 0.5], ["O", "24e", 0.2595, 0, 0]], "relaxed_in": "r²SCAN", "starting_structure": "a calculated one from the Open Quantum Materials Database"}, "values": {"bulk_modulus_GPa": 175, "shear_modulus_GPa": 121, "young_modulus_GPa": 296, "poisson_ratio": 0.22, "elastically_stable": true, "elastic_constants_GPa": {"C11": 387, "C12": 68.8, "C44": 101}, "density_g_per_cm3": 6.21, "hydrostatic_bulk_modulus_GPa": 175, "bulk_modulus_bounds_GPa": [175, 175], "shear_modulus_bounds_GPa": [118, 124], "universal_anisotropy_index": 0.25, "bulk_over_shear_modulus": 1.44, "young_moduli_along_x_y_z_GPa": [366, 366, 366], "linear_compressibilities_along_x_y_z_per_TPa": [1.91, 1.91, 1.91], "longitudinal_sound_speed_km_per_s": 7.36, "transverse_sound_speed_km_per_s": 4.42, "mean_sound_speed_km_per_s": 4.89, "debye_temperature_K": 622, "minimum_lattice_thermal_conductivity_W_per_m_K": 1.6}, "ground_state": {"method": "r²SCAN", "program": "dft", "energy_above_hull_meV_per_atom": 0, "magnetic_order": "none"}, "run_times": {"this_property": ["r²SCAN relaxation in a fixed cell for the elastic constants, 2 runs (10 atoms, 5×5×5 k-mesh, 4 steps): 13 to 14 s each on 4 vCPUs (Intel Xeon)."]}}